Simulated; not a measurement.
{"formula": "Ag12Au3Ga", "space_group": "P4/mmm", "property": "optical response and colour of a metal", "method": {"name": "r²SCAN", "program": "dft", "known_error": "In our tests on 21 metals, its reflectance near 633 nm missed the measured one by 4 percentage points in the median, but by 19 to 28 in copper, TiN and AuAl₂, and in an earlier test by 38 in VN."}, "notes": ["The spectrum is that of independent particles, without local fields or spin–orbit coupling. The free electrons' damping isn't calculated, but taken as 0.1 eV. The transitions between bands are smeared by 0.1 eV, and their lifetimes, which would smooth peaks and dips, are left out.", "A reflectance is a flat surface's at normal incidence, and the colour is that of its mirror reflection in daylight. They and ε are means over polarisations. The film is free-standing and has that mean ε, and the sunlight is AM1.5G. The sphere is far smaller than the wavelength, and a value for a range is a mean over photon energy.", "r²SCAN puts the filled d bands of Ag too high, so any transitions from them begin too low, in a true metal by some tenths of an eV.", "The lowest plasmon is taken as the first energy at which ε₁ rises through zero with an ε₂ under 2, or under 5 if that zero is sharp."], "values": {"unscreened_plasma_energy_of_free_electrons_eV": 7.27, "polarisation_of_plasmon_and_onset": "none, as they are those of the mean ε", "lowest_plasmon_eV": null, "interband_onset_eV": null, "reflectance_percent": {"450 nm": 81, "550 nm": 89, "633 nm": 89, "650 nm": 89}, "permittivity_at_633_nm": {"ε1": -19, "ε2": 5.3}, "interband_ε2": {"0.5 eV": 103, "0.75 eV": 36, "1 eV": 16, "1.25 eV": 10, "1.5 eV": 6.4, "2 eV": 4.2, "3 eV": 2.3, "5 eV": 4.3}, "plasmonic_quality_−ε1/ε2_at_633_nm": 3.6, "colour_CIELAB": {"L*": 95, "a*": -2, "b*": 7, "C*": 7}, "sunlight_absorbed_by_an_opaque_piece_percent": 13, "daylight_through_a_10_nm_film_percent": 47, "width_of_hyperbolic_range_eV": 0.0, "absorption_of_a_small_sphere_in_water_um2_per_um3": {"400 to 700 nm": 39, "700 to 1350 nm": 1.2}, "mean_interband_ε2_from_800_to_2500_nm": 27}, "structure": {"cell": {"a": 4.107, "c": 16.339}, "sites": [["Ag", "1a", 0, 0, 0], ["Ag", "1b", 0, 0, 0.5], ["Ag", "2g", 0, 0, 0.2517], ["Ag", "4i", 0, 0.5, 0.1256], ["Ag", "4i", 0, 0.5, 0.3774], ["Au", "1c", 0.5, 0.5, 0], ["Au", "2h", 0.5, 0.5, 0.2508], ["Ga", "1d", 0.5, 0.5, 0.5]], "relaxed_in": "r²SCAN", "starting_structure": "a calculated one from the Alexandria database"}, "ground_state": {"method": "r²SCAN", "program": "dft", "energy_above_hull_meV_per_atom": 21, "magnetic_order": "none"}, "notes_on_the_results": {"notes": ["The free electrons' plasma energy is 7.27 eV (7.3 across c and 7.2 along c). The mean ε₁ first rises through zero at 6.79 eV, but with an ε₂ of 2.6 that is too damped to count as a plasmon. With such a loss a zero counts only if its width is under a fifth of its energy, and this one's width is more than that energy. The mean ε has no plasmon up to 23 eV.", "Up to 8 eV, the mean ε₂ of the transitions between bands has a local peak of 5.3 at 3.9 eV. It is already over 1 at 0.3 eV, the lowest energy that is looked at, so no onset is given.", "At 633 nm, depending on the polarisation, it reflects 90% across c and 87% along c, a contrast of 4 points by the unrounded values.", "Between 0.5 and 5 eV, a small sphere of it in water absorbs with its most prominent peak at 2.93 eV, where its cross-section for each volume is 140 μm² per μm³ and ε is −3.9 + 2.1i. The sphere's plasmon needs ε₁ near −3.5 and a small ε₂."]}, "run_times": {"this_property": ["r²SCAN single point with independent-particle optics (16 atoms, 256 k-points, 128-point k-mesh for the optics, 237 bands, k·p interpolation between the k-points): 4.1 min on 4 vCPUs (Intel Xeon)."]}}